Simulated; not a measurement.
{"step": "CH3C(O)CHCCH* → CH2C(O)CHCCH* + H*", "face": "ScSi(010)", "about": "Part of a network of reactions for the thermal atomic layer deposition of ScSi on itself. The slab was cut from the crystal at rev-vdW-DF2's lattice (a = 3.975, b = 9.870, c = 3.658 Å), and is 7.6 Å thick, with its lowest 50% of atoms held and Sc and Si outermost. In rev-vdW-DF2 it had the lowest surface energy of 26 endings of 9 low-index faces that aren't polar, each in its smallest cell, at chemical potentials midway between those of the film's equilibria with its two neighbouring solids. In rev-vdW-DF2's tests of this slab with Cl, CO and an adatom, a finer k-mesh than the energies' moved an energy of adsorption by up to 0.01 eV (0.6%), a wider cell (where the site was the same) by 0.007 eV (0.3%), and more held layers by 0.02 eV (1.1%), where the percentages are of those energies' mean size. Its low work function can bring the program's warning of density in the vacuum, but 7.5 Å more vacuum moved the energies of HN(CH₃)₂, CH₃ and Br by at most 0.001 eV (0.1% of their binding).", "method": "Plane-wave PAW DFT in our DFT code. rev-vdW-DF2 made the structures and vibrations, from starts that learned potentials proposed, and r²SCAN+rVV10, optB88-vdW and RPBE are single points on those structures. optB88-vdW is close kin to rev-vdW-DF2, so their agreement shows little, and RPBE has no dispersion, so it binds large fragments too weakly. A star marks what is adsorbed. Each fragment is alone in its cell on a clean face, where a film that grows is crowded and rough. Energies are electronic, with no zero-point energy unless they say so. The slab is Sc32Si32, with its lowest 32 atoms held, in a cell of 1.16 nm² by 25 Å, with a dipole correction. Its k-mesh is 2×2 shifted for structures and 3×3 for energies, which are extrapolated from a Gaussian smearing of 0.2 eV. Each energy had a search for lower electronic states. rev-vdW-DF2's also tested for a magnet, and the other methods have spin only where it found one. Wavenumbers are with the slab held still, so by the reduced mass the stretch of a bond to one of its atoms is too low, by up to about half where that atom is much the lighter. Reactants and products are each at their lowest found, and apart, from runs that aren't among those timed here. Atoms count as bonded within 1.22 times the sum of their covalent radii plus 0.1 Å, and hollows of different stacking aren't told apart.", "search": "The learned potential PET-MAD began 18 scans and 40 guesses with the bonds half made, and refined the lowest, which it also tried at 24 other places. Another learned potential climbed from 32 copies of the lowest tops. DFT tried 2 of the lowest paths, and a lower one may exist. Moves between sites and conformers are taken to be faster than the step. One calculator jumped between all these structures, which is the likely cause of any warning on its trajectory's energy.", "known_errors": ["Against 15 barriers of small molecules on Ru, Rh, Ir and NiAl, derived from measurements (three are those of functionals that match molecular beams, one of them RPBE), the mean absolute error was 0.41 eV (46% of the mean size) in rev-vdW-DF2, 0.50 (55%) in r²SCAN+rVV10, 0.35 (39%) in optB88-vdW and 0.16 (18%) in RPBE. On average rev-vdW-DF2 put the 7 from the gas 0.56 eV (77%) too low, the 5 splittings on the surface 0.29 eV (31%) too low and the 3 recombinations 0.28 eV (22%) too high. In rev-vdW-DF2, 29 differences between them of over 0.2 eV (0.87 on average) were 58% off, and 86% had the right sign. So rev-vdW-DF2 missed our pass mark (0.2 eV and 25%, with differences under 50% off and 85% right in sign). RPBE met it. Trends between faces are barely tested. No measured case had a halogen, a precursor or a large ligand, or was on Mo or a silicide.", "A random 162 steps were searched again on PET-MAD alone, about three times as hard and from another seed. In rev-vdW-DF2 its top was over 0.1 eV lower (about 14% of a typical barrier) in 24, and that much higher in 11. Only 10 of the lower ones were converged saddles that lead to the products, and those were at most 0.5 eV lower.", "As a test of the program alone, VASP made r²SCAN+rVV10 single points on the same structures for 1099 steps of smaller fragments without spin. Its barriers differed from our DFT code's by a mean 0.004 eV (0.6% of their mean size), and by at most 0.03."], "outcome": "The top is a saddle that was converged on DFT's forces, with a negative curvature along its mode. DFT relaxations from its two sides gave the structures before and after it. Those could stop at 0.05 eV/Å, so either may be a shelf and no true minimum.", "top_above_the_reactants_eV": {"rev-vdW-DF2": 0.95, "r²SCAN+rVV10": 1.1, "optB88-vdW": 1.02, "RPBE": 1.27, "range": "0.32 eV, 29% of their mean size (0.15 eV without RPBE)"}, "reaction_energy_eV": {"rev-vdW-DF2": 0.09, "r²SCAN+rVV10": 0.15, "optB88-vdW": 0.1, "RPBE": 0.37, "range": "0.28 eV, 158% of their mean size (0.06 eV without RPBE)", "signs": "agree"}, "rates": {"about": "By transition-state theory, at kT/h over the highest in free energy of the top and the two sides, with no tunnelling, diffusion or count of equivalent paths. Where two fragments meet, a constant is per site, and is to be multiplied by both coverages. The adsorbate's atoms vibrate harmonically on a rigid slab, with imaginary modes and those under 50 cm⁻¹ raised to that, which understates the entropy of what is loosely bound.", "°C": [200, 300, 400], "forward": {"rev-vdW-DF2_zero_point_change_to_the_top_eV": -0.16, "rev-vdW-DF2_prefactor_over_the_top_at_300_°C_per_s": "8.3e+11", "log10_rate_constant_per_s": {"rev-vdW-DF2": [3.5, 5.0, 6.1], "r²SCAN+rVV10": [1.9, 3.7, 5.0], "optB88-vdW": [2.8, 4.4, 5.5], "RPBE": [0.2, 2.2, 3.7], "range": [3.3, 2.8, 2.4], "range_without_RPBE": [1.6, 1.3, 1.1]}}, "backward": {"rev-vdW-DF2_zero_point_change_to_the_top_eV": -0.01, "rev-vdW-DF2_prefactor_over_the_top_at_300_°C_per_s": "7.8e+12", "log10_rate_constant_per_s": {"rev-vdW-DF2": [3.8, 5.4, 6.6], "r²SCAN+rVV10": [2.8, 4.6, 5.9], "optB88-vdW": [3.2, 4.9, 6.1], "RPBE": [3.4, 5.1, 6.3], "range": [1.0, 0.8, 0.7], "range_without_RPBE": [1.0, 0.8, 0.7]}}}, "in_rev-vdW-DF2": {"apart": {"CH3C(O)CHCCH*": "C to 2 Sc; C to 1 Sc and 1 Si; C to 1 Sc; O to 1 Sc", "CH2C(O)CHCCH*": "C to 2 Sc and 1 Si (×2); C to 2 Sc; C to 1 Sc (×2); O to 1 Sc", "H*": "H to 2 Sc"}, "along_the_path": {"before": {"eV_against_the_top_on_the_structures_mesh": -0.8, "parting_C7–H8_Å": 1.1, "bonded": "C to 2 Sc and 1 Si (×2); O to 1 Sc"}, "top": {"eV_against_the_top_on_the_structures_mesh": 0.0, "parting_C7–H8_Å": 1.63, "bonded": "C to 2 Sc and 1 Si (×2); C to 1 Sc (×3); H to 1 Sc; O to 1 Sc"}, "after": {"eV_against_the_top_on_the_structures_mesh": -0.38, "parting_C7–H8_Å": 2.48, "bonded": "C to 2 Sc and 1 Si (×2); C to 1 Sc (×2); H to 2 Sc; O to 1 Sc"}}, "at_the_top": {"bonds_to_the_slab_Å": {"C1–Si(s)": [1.97], "C1–Sc(s)": [2.33, 2.37], "C3–Si(s)": [1.97], "C3–Sc(s)": [2.32, 2.45], "C4–Sc(s)": [2.79], "C6–Sc(s)": [2.56], "C7–Sc(s)": [2.53], "H8–Sc(s)": [1.98], "O11–Sc(s)": [1.97]}, "own_bonds_Å": {"C1–C3": 1.44, "C3–C4": 1.44, "C4–C6": 1.45, "C6–C7": 1.42, "C6–O11": 1.35}, "bader_charge_e": -3.13, "bader_charges_e": {"C1": -0.99, "C3": -0.85, "C4": -0.2, "C6": 0.5, "C7": -0.13, "O11": -1.19}, "work_function_eV": {"clean": 2.93, "with_it": 3.3}, "d_band_centre_of_the_bonded_atoms_when_clean_eV": 1.38, "largest_move_of_a_slab_atom_Å": 0.26, "wavenumbers_cm-1": "1025i 126 152 205 246 289 335 350 396 426 461 508 553 588 615 677 700 848 902 976 1006 1034 1081 1192 1259 1279 1308 1360 1415 2943 2947 2993 3094", "structure_Å": "C1 0.00 0.00 1.23; H2 0.24 0.41 2.22; C3 -1.03 -0.99 1.10; C4 -2.17 -1.20 1.94; H5 -2.44 -0.42 2.68; C6 -2.74 -2.51 2.15; C7 -4.08 -2.67 2.60; H8 -5.19 -3.06 1.48; H9 -4.56 -1.78 3.03; H10 -4.32 -3.60 3.12; O11 -1.99 -3.61 1.92; Si(s) 0.90 0.98 -0.23; Sc(s) -1.85 0.91 0.06; Sc(s) 1.08 -1.71 0.07; Si(s) -1.53 -1.74 -0.66; Sc(s) -4.28 -1.81 0.23; Sc(s) -1.39 -4.36 0.20"}}, "run_times": ["a search for a fragment's poses with the learned potential PET-MAD (75 atoms): 494 s on 16 vCPUs (AMD EPYC).", "a search for a step's saddles with the learned potential PET-MAD (75 atoms): 620 s on 16 vCPUs (Intel Xeon).", "rev-vdW-DF2 search for a saddle and its ends in our DFT code, with the learned potential PET-MAD choosing the steps (75 atoms): 649 s on 16 vCPUs (Intel Xeon).", "rev-vdW-DF2 relaxation of a slab in our DFT code (64 atoms): 66 s on 16 vCPUs (Intel Xeon).", "rev-vdW-DF2 single point on a slab in our DFT code, with a search for lower electronic states, 3 runs (64 to 75 atoms): 26 to 562 s each on 16 vCPUs (AMD EPYC, Intel Xeon).", "r²SCAN+rVV10 single point on a slab in our DFT code, with a search for lower electronic states, 2 runs (64 to 75 atoms): 99 to 109 s each on 16 vCPUs (AMD EPYC).", "optB88-vdW single point on a slab in our DFT code, with a search for lower electronic states, 2 runs (64 to 75 atoms): 34 to 74 s each on 16 vCPUs (AMD EPYC).", "RPBE single point on a slab in our DFT code, with a search for lower electronic states, 2 runs (64 to 75 atoms): 29 to 48 s each on 16 vCPUs (AMD EPYC, Intel Xeon).", "searches for saddles and their ends with a learned potential, and not DFT (75 atoms): 20 s on one shared H100.", "rev-vdW-DF2 force constants of an adsorbate by finite differences in our DFT code, 2 runs (75 atoms): 533 to 1,730 s each on 16 vCPUs (Intel Xeon)."]}